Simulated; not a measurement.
{"material": "ZrB₂ on 6H-SiC(0001)", "family": "contacts to silicon carbide", "design": {"semiconductor": "6H-SiC", "face": "(0001)", "contact": "ZrB2"}, "name": "ZrB₂ on 6H-SiC(0001)", "semiconductor": "6H-SiC", "semiconductor_face": "(0001)", "contact": "ZrB2", "contact_structure": "AlB₂ type", "contact_space_group": "P6/mmm", "spin": "none, so any magnetic order is left out", "terminating_element": null, "segregated_element": null, "method": "Periodic cells of alternating semiconductor and contact, each with two interfaces and its own orientation of the contact, which takes the strain. The learned potential PET-MAD chose each cell's endings and arrangement. Our DFT code then relaxed all but the semiconductor's middle in r²SCAN (PAW, 480 eV). A barrier joins r²SCAN's Fermi level to the bulk's HSE06 band edges through the electrostatic potential in that middle, with spin–orbit coupling in the valence edge. It is the named face's, and the interface energy is the mean of that face's and the opposite one's. The interface energy is against the bulk semiconductor and the strained contact, whose strain energy is the learned potential's, at the chemical potentials given, which are in the middle of any range that is left free, and against the pure element for any added atoms. That with no reservoir has each cell at the potentials that favour it least, of those that the two crystals allow. A relaxation has settled once its forces are under 0.12 eV/Å and the next step promises under 0.03 eV, or once they are under 0.35 eV/Å and two steps have gained under 0.03 eV.", "check_against_measurements": {"summary": "This method failed its comparison with measurements on such contacts. Against 8 published barriers of cleanly laid or reacted contacts on bare 6H-SiC, it was 0.39 eV off (root mean square), and 0.18 eV too high on average. Seven more, on oxygen-covered 3C-SiC, were 0.71 eV too low. Over all 15, the difference between two contacts was 0.51 eV off, which is worse than the 0.41 eV of predicting none, and had the right sign in only 12 of 23 pairs that differ by 0.2 eV or more. Most compounds, and interface energies, are unchecked. The calculated gaps are 0.11 to 0.14 eV under the measured ones in Hara's thesis (Kyoto University). So these values are this method's, and aren't known to be a real contact's.", "properties": {}}, "notes": ["with one cell, the barrier is that of the arrangement found, and another search could give a different one", "on this polar face the barrier is rough, as the potential's slope in the semiconductor's middle is followed in a straight line to the face", "every interface is clean and at 0 K; the search lets the outer 3 to 4 Å of each crystal mix, which for a reactive metal can take up most or all of the contact, as that may be only 11 Å thick", "the search is short and can miss the lowest arrangement, and the barriers have no image lowering or band bending", "the k-mesh is shifted to leave out the zone's centre, so states at a band's very edge aren't sampled; a negative barrier means that the Fermi level lies in the band, and its size is rough", "VASP supplied the band edges' small steps from the k-mesh to the true extrema, and the spin–orbit shift", "the search could add or remove outer atoms, so the element that meets the contact needn't be the one that usually ends this face"], "electron_barrier_eV": 0.85, "hole_barrier_eV": 2.06, "hse06_band_gap_eV": 2.91, "interface_energy_J_per_m2": 1.45, "interface_energy_with_no_reservoir_J_per_m2": 3.02, "values_are": "means over the cells", "cells_without_a_result": 0, "barrier_standard_error_eV": 0.27, "barrier_standard_error_is": "from the 0.27 eV by which such a contact's cells usually scatter", "chemical_potentials_against_the_elements_eV": {"Si": -0.36, "C": -0.36, "Zr": -1.6, "B": -0.8}, "cells": [{"contact_face": "(0001)", "contact_strains_percent": [-2.9, -2.9], "area_angstrom2": 24.6, "formula": "C27B24Si27Zr15", "electron_barrier_eV": 0.85, "hole_barrier_eV": 2.06, "interface_energy_J_per_m2": 1.45, "rough_electron_barrier_at_the_opposite_face_eV": 0.12, "k_mesh": [6, 6, 1], "largest_force_eV_per_angstrom": 0.117, "relaxation_settled": true, "thickest_mixed_layer_angstrom": 0.0, "contact_atoms": 39, "contact_atoms_over_3.6_angstrom_from_the_semiconductors": 30, "structure_from_the_learned_potential": {"lattice_angstrom": [[0.0, 5.329, 0.0], [-4.615, -2.664, 0.0], [0.006, 0.009, 39.116]], "species": ["B", "B", "B", "B", "B", "B", "Zr", "Zr", "Zr", "C", "C", "C", "Si", "Si", "Si", "C", "C", "C", "Si", "Si", "Si", "C", "C", "C", "Si", "Si", "Si", "C", "C", "C", "Si", "Si", "Si", "C", "C", "C", "Si", "Si", "Si", "C", "C", "C", "Si", "Si", "Si", "C", "C", "C", "Si", "Si", "Si", "C", "C", "C", "Si", "Si", "Si", "C", "C", "C", "Si", "Si", "Si", "Zr", "Zr", "Zr", "B", "B", "B", "B", "B", "B", "Zr", "Zr", "Zr", "B", "B", "B", "B", "B", "B", "Zr", "Zr", "Zr", "B", "B", "B", "B", "B", "B", "Zr", "Zr", "Zr"], "cartesian_positions_angstrom": [[-3.078, 1.771, -13.956], [-0.001, 1.771, -13.956], [-1.539, 4.435, -13.956], [-1.539, 0.884, -13.946], [-0.001, 3.548, -13.946], [-3.078, 3.548, -13.946], [0.0, 5.325, -12.201], [-3.077, -0.004, -12.201], [-1.538, 2.66, -12.201], [-3.077, 3.551, -10.401], [-1.539, 0.887, -10.401], [-4.615, 0.887, -10.401], [-1.538, 4.44, -9.74], [-3.076, 1.775, -9.74], [-4.615, -0.889, -9.74], [-3.077, 1.776, -7.868], [-1.539, -0.889, -7.868], [-4.616, -0.889, -7.868], [-3.078, -0.001, -7.228], [-1.539, 2.664, -7.228], [-4.616, -2.666, -7.228], [-3.078, -0.001, -5.347], [-0.001, -0.0, -5.347], [-1.54, 2.664, -5.347], [-0.001, 1.776, -4.714], [-1.539, 4.44, -4.714], [-3.078, 1.776, -4.714], [0.0, 1.776, -2.831], [-1.538, 4.441, -2.831], [-3.077, 1.776, -2.831], [-1.538, 0.888, -2.204], [-3.077, -1.776, -2.204], [0.0, 3.553, -2.204], [-1.538, 0.888, -0.317], [-3.077, -1.776, -0.317], [0.0, 3.553, -0.317], [-3.077, 0.0, 0.314], [0.0, 0.0, 0.314], [-1.538, 2.664, 0.314], [-3.077, 0.0, 2.206], [0.0, 0.0, 2.206], [-1.538, 2.664, 2.206], [-1.538, 0.888, 2.831], [-3.077, -1.776, 2.831], [0.0, 3.553, 2.831], [-1.538, 0.889, 4.727], [-3.076, -1.776, 4.727], [0.0, 3.553, 4.727], [0.0, 1.777, 5.343], [-1.538, 4.441, 5.343], [-3.076, 1.777, 5.343], [-1.538, 4.443, 7.246], [-4.615, -0.886, 7.247], [-3.077, 1.778, 7.247], [-4.615, 2.666, 7.86], [-3.077, 0.002, 7.86], [-1.538, 2.667, 7.859], [-4.617, 2.664, 9.779], [-3.078, -0.0, 9.779], [-1.54, 2.664, 9.779], [-4.616, -0.889, 10.371], [-3.078, 1.776, 10.371], [-1.539, 4.44, 10.371], [-4.614, 2.666, 12.516], [-1.537, 2.666, 12.516], [-3.075, 0.001, 12.516], [-1.535, 0.889, 14.302], [-3.074, 3.553, 14.302], [-4.612, 0.889, 14.302], [-3.074, 1.776, 14.303], [-4.613, -0.888, 14.303], [-1.536, 4.441, 14.303], [-3.073, 0.001, 16.105], [-4.611, 2.666, 16.105], [-1.535, 2.666, 16.105], [-3.073, 3.554, 17.917], [-4.611, 0.89, 17.917], [-1.534, 0.89, 17.917], [-1.534, 4.442, 17.916], [-3.073, 1.777, 17.916], [-4.611, -0.887, 17.916], [-3.072, 0.002, 19.73], [-4.61, 2.667, 19.73], [-1.534, 2.667, 19.73], [-3.072, 3.556, 21.545], [-4.61, 0.891, 21.545], [-1.534, 0.891, 21.545], [-1.534, 4.443, 21.544], [-3.072, 1.779, 21.544], [-4.61, -0.886, 21.544], [-3.071, 0.004, 23.363], [-4.61, 2.668, 23.363], [-1.533, 2.668, 23.363]]}, "structure_relaxed_in_r2scan": {"lattice_angstrom": [[0.0, 5.329, 0.0], [-4.615, -2.664, 0.0], [-0.0, 0.001, 39.146]], "species": ["B", "B", "B", "B", "B", "B", "Zr", "Zr", "Zr", "C", "C", "C", "Si", "Si", "Si", "C", "C", "C", "Si", "Si", "Si", "C", "C", "C", "Si", "Si", "Si", "C", "C", "C", "Si", "Si", "Si", "C", "C", "C", "Si", "Si", "Si", "C", "C", "C", "Si", "Si", "Si", "C", "C", "C", "Si", "Si", "Si", "C", "C", "C", "Si", "Si", "Si", "C", "C", "C", "Si", "Si", "Si", "Zr", "Zr", "Zr", "B", "B", "B", "B", "B", "B", "Zr", "Zr", "Zr", "B", "B", "B", "B", "B", "B", "Zr", "Zr", "Zr", "B", "B", "B", "B", "B", "B", "Zr", "Zr", "Zr"], "cartesian_positions_angstrom": [[-3.073, 1.774, -13.962], [0.003, 1.774, -13.962], [-1.535, 4.438, -13.962], [-1.536, 0.886, -13.961], [0.002, 3.551, -13.961], [-3.074, 3.551, -13.961], [0.003, 5.327, -12.204], [-3.074, -0.002, -12.204], [-1.535, 2.662, -12.204], [-3.076, 3.552, -10.404], [-1.538, 0.888, -10.404], [-4.614, 0.888, -10.404], [-1.537, 4.44, -9.755], [-3.076, 1.775, -9.755], [-4.614, -0.889, -9.755], [-3.076, 1.776, -7.871], [-1.538, -0.889, -7.871], [-4.615, -0.888, -7.871], [-3.076, -0.0, -7.235], [-1.538, 2.664, -7.235], [-4.615, -2.665, -7.235], [-3.078, 0.0, -5.346], [-0.001, 0.0, -5.346], [-1.54, 2.665, -5.346], [-0.001, 1.777, -4.715], [-1.539, 4.441, -4.715], [-3.078, 1.777, -4.715], [0.0, 1.776, -2.831], [-1.538, 4.441, -2.831], [-3.077, 1.776, -2.831], [-1.538, 0.888, -2.204], [-3.077, -1.776, -2.204], [0.0, 3.553, -2.204], [-1.538, 0.888, -0.317], [-3.077, -1.776, -0.317], [0.0, 3.553, -0.317], [-3.077, 0.0, 0.314], [0.0, 0.0, 0.314], [-1.538, 2.664, 0.314], [-3.077, 0.0, 2.206], [0.0, 0.0, 2.206], [-1.538, 2.664, 2.206], [-1.538, 0.888, 2.831], [-3.077, -1.776, 2.831], [0.0, 3.553, 2.831], [-1.538, 0.89, 4.714], [-3.076, -1.775, 4.714], [0.001, 3.554, 4.714], [0.001, 1.778, 5.34], [-1.538, 4.442, 5.34], [-3.076, 1.778, 5.34], [-1.537, 4.442, 7.225], [-4.614, -0.887, 7.225], [-3.076, 1.777, 7.225], [-4.614, 2.666, 7.853], [-3.076, 0.001, 7.854], [-1.538, 2.665, 7.853], [-4.613, 2.664, 9.742], [-3.075, -0.001, 9.742], [-1.537, 2.664, 9.742], [-4.614, -0.889, 10.379], [-3.075, 1.776, 10.379], [-1.537, 4.44, 10.379], [-4.613, 2.664, 12.603], [-1.536, 2.664, 12.603], [-3.075, -0.001, 12.603], [-1.536, 0.887, 14.354], [-3.075, 3.552, 14.354], [-4.613, 0.887, 14.354], [-3.074, 1.775, 14.362], [-4.613, -0.889, 14.362], [-1.536, 4.44, 14.362], [-3.075, -0.001, 16.167], [-4.613, 2.664, 16.167], [-1.537, 2.664, 16.167], [-3.075, 3.552, 17.972], [-4.613, 0.887, 17.972], [-1.536, 0.887, 17.972], [-1.536, 4.44, 17.97], [-3.075, 1.776, 17.97], [-4.613, -0.889, 17.97], [-3.075, -0.001, 19.778], [-4.613, 2.664, 19.778], [-1.536, 2.664, 19.778], [-3.075, 3.552, 21.582], [-4.613, 0.888, 21.582], [-1.537, 0.888, 21.582], [-1.536, 4.44, 21.578], [-3.075, 1.776, 21.578], [-4.613, -0.889, 21.578], [-3.075, -0.001, 23.382], [-4.613, 2.664, 23.382], [-1.536, 2.664, 23.382]]}}], "notes_on_the_results": {"notes": ["the search could add or remove atoms at the chemical potentials given, as if from a reservoir, and the interface energy includes what that gained; had the two crystals been their only source, with pure elements left over, the same cells would give 3.02 J/m², or less if those elements reacted in turn"]}, "run_times": ["structure search with the learned potential PET-MAD, 3 runs (93 to 245 atoms): 389 to 1,160 s each on 16 vCPUs (AMD EPYC, Intel Xeon).", "r²SCAN relaxation in our DFT code (93 atoms): 109 s on 16 vCPUs (AMD EPYC).", "r²SCAN single point in our DFT code (93 atoms): 135 s on 16 vCPUs (AMD EPYC)."]}